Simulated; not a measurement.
{"formula": "TiMn4Al", "space_group": "F-43m", "property": "magnetic ground state among collinear orders", "method": {"name": "r²SCAN", "program": "dft", "known_error": "On metals of V to Ni other than oxides and halides in our tests, it told rightly whether a magnet has a net moment or is an antiferromagnet in 82 of 96, made strong magnets' net moments 14% too large on average, and gave moments to 13 of 22 that have no magnetic order. Its competing phases and elements may have used any of our builds. Put on one zero, their energies agreed within 0.13 meV per atom in nine of ten, but about one magnetic run in fifty ended in another state."}, "notes": ["The moments are spins alone, and a site's is that within a sphere whose radius is about 0.4 of its atom's shortest bond.", "Plain r²SCAN's moments in the antiferromagnetic metals that we tested were about right where the measured ones are large, but 1 to 2 μB too high where those are about 2 μB or less. Plain r²SCAN also gives moments, small or large, to many metals that have no magnetic order."], "caution": "Some of these results are doubtful; see the notes after them.", "values": {"magnetic_order": "antiferromagnetic", "kind_of_order_is_decided_in_this_method": true, "net_moment_μB_per_formula_unit": 0.0, "site_moments_μB": {"Mn": [2.37, -2.37], "Al": [0.03, -0.03]}, "list_of_orders": [{"order": "the ground state's order (spins opposed in 2/3 of the Mn–Mn pairs at 2.39 Å, none at 2.45 Å and 2/3 at 4.19 Å)", "energy_meV_per_magnetic_atom": -198}, {"order": "spins opposed in 2/3 of the Mn–Mn pairs at 2.39 Å, 2/3 at 2.45 Å and 2/3 at 4.19 Å", "energy_meV_per_magnetic_atom": -160}, {"order": "spins opposed in 2/3 of the Mn–Mn pairs at 2.39 Å, 2/3 at 2.45 Å and 1/3 at 4.19 Å", "energy_meV_per_magnetic_atom": -133}, {"order": "Mn opposed to Ti (spins opposed in none of the Mn–Mn pairs at 2.39 Å, none at 2.45 Å, all of the Mn–Ti pairs at 2.84 Å and none of the Mn–Mn pairs at 4.19 Å) (0.9 μB on Ti and 1.2 μB on Mn)", "energy_meV_per_magnetic_atom": 0}]}, "structure": {"cell": {"a": 6.838}, "sites": [["Ti", "4a", 0, 0, 0], ["Mn", "16e", 0.6235, 0.6235, 0.6235], ["Al", "4c", 0.25, 0.25, 0.25]], "relaxed_in": "r²SCAN", "starting_structure": "a calculated one from the Alexandria database"}, "ground_state": {"method": "r²SCAN", "program": "dft", "energy_above_hull_meV_per_atom": 105}, "notes_on_the_results": {"notes": ["By their coarse meshes of k-points, the list's energies can be several meV off.", "Spins are opposed in 2/3 of the Mn–Mn pairs at 2.39 Å and in none at 2.45 Å. The spins form (100) layers 1.7 Å apart, two up and two down.", "This is the lowest state found from 25 collinear starts. The list's distances and energies, per Mn, are from rougher runs with fewer k-points, on one structure close to the final one. With the two compared states relaxed and with the full k-points, this state lies 149 meV per Mn below the state that parallel spins led to. Some spins of a parallel start turned over by themselves, so there is no relaxed parallel state to compare with. The list leaves out further states, from −113 up.", "In its magnetic order, a distortion strains the crystal by up to 0.9% and shifts atoms by up to 0.03 Å, which is averaged out in the structure that is given."]}}